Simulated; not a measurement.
{"material": "amorphous SiO₂/largely crystalline HfO₂ with an oxide layer of 50% Lu and 50% Nb, at 3.6×10¹⁴ cations/cm²", "family": "thinner and thicker dipole layers between amorphous silica and largely crystalline hafnia", "design": {"dopant": "Lu", "codopant": "Nb", "share": 50, "cations": 4}, "added_cations_1e14_per_cm2": {"Lu": 1.81, "Nb": 1.81}, "method": "Learned potentials made this structure. NEP89 quenched the two films, and PET-MAD relaxed them, and then, with every mass set to 25 u, melted the middle of the stack at 5000 K, held it at 3200 K for 4.5 ps, cooled it to 1400 K in 9 ps and then to 100 K, and relaxed it. r²SCAN at 500 eV (PAW, Γ point, dipole correction) then relaxed it for up to 12 steps, towards 0.12 eV/Å. Atoms tagged 0 stayed where the potentials put them, and those tagged 2 moved as one body. The undoped stacks' and crystalline oxides' values were calculated beforehand in the DFT code, with the same PAW files. A threshold shift is the vacuum step of a blank, which is the same stack with a layer of HfO₂, less this stack's. The blank's layer has as many cations as this one. What HSE06 adds to the blank is taken from a blank with eight. No cell was tested for whether bonds still join the silica to the hafnia.", "check_against_measurements": "At this dose the method failed its check. With La, Al and Y, mean shifts from the blank were 0.165 V off, where predicting no shift gives 0.166, though the three came out in the measured order. From the stack with no layer, which wasn't the check's zero, they were 0.05 V off. The measured values were interpolated or scaled from other doses, and the other elements and quantities are unchecked at this one. No measured shift was compared for Lu. No measured shift was compared for Nb.", "limits": "There is no silicon channel, gate metal or fixed charge, and the layer was put at the interface by hand. The potentials have no explicit long-range electrostatics. PET-MAD's energies favour large dipoles more than r²SCAN's do, so it probably exaggerates differences between layers. The slab's free faces can set its gap. The melt's height is fixed by an assumed volume for each oxide, which the added thickness mostly repeats.", "note": "This is one small glass. Its step scatters from glass to glass by 0.6 to 1.2 V, depending on the layer, so only the mean of many is a prediction. A state's shares are as the DFT code divides it among the atoms, and another division would give other shares.", "zero_of_the_shifts": "The blank only adds HfO₂ to HfO₂, which should shift nothing, yet its vacuum step lies 0.21 ± 0.05 V from that of the stack with no layer, for an unknown cause. So the zero of these shifts is unsure by about that much, and those from the blank were mostly more negative than the measured ones. This layer's mean shift is negative from the blank and positive from the stack with no layer, so the calculation doesn't show which way it moves a threshold.", "threshold_shift_of_all_cells_V": {"mean": -0.045, "standard_error": 0.076, "cells": 127, "mean_from_the_stack_with_no_layer": 0.175}, "r2SCAN": {"vacuum_step_hafnia_less_silica_eV": -2.284, "slab_gap_eV": 3.769, "highest_filled_state_shares": {"O": 0.95, "Si": 0.02, "Hf": 0.0, "Nb": 0.01, "Lu": 0.02}, "lowest_empty_state_shares": {"O": 0.32, "Si": 0.01, "Hf": 0.14, "Nb": 0.53, "Lu": 0.0}, "threshold_shift_V": 0.038, "largest_force_left_eV_per_angstrom": 0.083, "dopants": {"Lu": {"effective_coordination_number": 4.89, "oxygen_bond_angstrom": 2.219, "share_of_its_oxygens_on_Si": 0.8, "share_of_its_oxygens_on_Hf": 0.2}, "Nb": {"effective_coordination_number": 4.64, "oxygen_bond_angstrom": 1.921, "share_of_its_oxygens_on_Si": 0.5, "share_of_its_oxygens_on_Hf": 0.4}}, "Si_O_Si_bridges": 40, "oxygens_on_one_Si": 16, "O_O_bonds": 0}, "structure_from_the_learned_potentials": {"cell_angstrom": [10.5, 10.5, 28.0], "elements": "O O O O Si Si O Si Si Si Si O O Si O O O O Si O O O Si O O O Si Si O Si Si Si Si O O O O Si O O O Si O Si O O O O Si O O O O O O Si Si O Si O O O O O Si O O O O Si O O Hf O O O O O O O O O O O O O O Hf O Hf O Hf O O Hf O O O O O Hf Hf O Hf O O O O O Hf O Hf Hf Hf O Hf O Hf O Hf O O O O O O Hf Hf Hf O Hf O O O Hf Hf Hf O O O O Hf Hf O O O O Nb O Lu Lu O O O Nb O", "tags": "111001101011111101001001001001000101011101111011100000110100111010100101112111121122211222112212121121212222222112221212121211122212112121121112111111111111", "positions_angstrom": [[3.152, 3.578, 13.152], [10.31, 8.854, 11.911], [1.619, 4.601, 11.182], [1.158, 9.436, 7.269], [10.282, 9.322, 8.076], [5.71, 6.141, 14.041], [2.764, 0.674, 13.164], [3.871, 9.848, 6.584], [1.736, 4.195, 12.766], [7.702, 5.45, 6.535], [4.191, 0.076, 9.395], [4.236, 6.918, 10.899], [0.692, 6.806, 10.06], [6.515, 0.036, 11.026], [0.248, 1.084, 14.409], [0.418, 3.326, 13.104], [6.388, 6.367, 6.336], [1.218, 0.539, 17.71], [8.786, 3.986, 8.928], [4.925, 8.612, 6.414], [10.289, 4.532, 9.15], [4.45, 1.598, 8.905], [5.206, 7.167, 7.097], [9.596, 1.036, 11.282], [5.641, 7.363, 8.662], [8.546, 9.056, 5.496], [3.565, 7.374, 12.299], [4.771, 2.083, 7.392], [7.656, 3.997, 5.801], [1.097, 5.226, 9.784], [1.164, 9.407, 5.658], [3.706, 4.853, 7.992], [9.131, 0.048, 5.899], [4.822, 4.952, 9.177], [3.899, 6.18, 7.056], [8.391, 3.578, 10.44], [9.299, 10.493, 7.528], [8.43, 2.19, 11.371], [5.429, 0.29, 12.223], [5.732, 3.986, 16.833], [9.624, 7.906, 7.615], [9.472, 9.918, 11.023], [3.952, 8.866, 12.731], [5.444, 0.197, 15.815], [5.662, 9.974, 9.77], [0.422, 7.996, 5.25], [3.276, 0.02, 10.722], [4.222, 6.52, 13.546], [5.434, 6.29, 9.927], [3.931, 3.467, 7.16], [6.352, 2.299, 7.26], [4.395, 0.877, 6.349], [0.125, 0.099, 5.192], [2.744, 9.601, 5.399], [7.098, 1.514, 10.767], [3.836, 10.386, 12.253], [9.46, 7.758, 5.979], [7.86, 9.604, 11.213], [7.792, 2.586, 6.606], [8.871, 6.288, 5.759], [6.002, 4.589, 13.771], [8.372, 2.908, 12.793], [6.699, 5.901, 10.82], [8.246, 1.367, 5.616], [1.847, 0.707, 14.512], [8.867, 2.793, 7.817], [1.52, 5.502, 13.751], [2.251, 5.004, 8.691], [7.91, 5.144, 8.141], [0.453, 7.377, 11.573], [3.472, 9.816, 8.172], [10.232, 9.589, 9.633], [1.958, 6.171, 17.551], [1.952, 7.427, 12.206], [1.493, 9.414, 22.805], [6.978, 6.992, 13.424], [9.048, 4.946, 14.443], [6.287, 0.695, 17.12], [5.626, 5.95, 18.625], [6.736, 5.915, 22.808], [3.248, 2.331, 18.858], [2.92, 4.317, 17.117], [1.808, 7.663, 20.988], [9.551, 9.418, 22.756], [9.547, 5.922, 22.763], [4.116, 10.37, 16.799], [0.484, 2.702, 18.779], [5.588, 0.666, 22.377], [4.338, 4.173, 20.795], [8.18, 5.919, 21.286], [1.911, 9.749, 15.215], [2.251, 9.408, 17.115], [4.338, 0.666, 20.79], [7.064, 4.168, 20.992], [7.585, 8.02, 15.101], [7.062, 0.667, 20.992], [2.548, 1.86, 15.483], [4.294, 5.926, 22.753], [6.075, 6.559, 15.632], [8.323, 5.941, 19.143], [5.592, 4.167, 22.38], [4.889, 0.508, 18.718], [7.062, 7.667, 20.994], [4.52, 4.007, 18.57], [1.811, 0.666, 20.988], [9.59, 0.667, 20.802], [9.55, 2.417, 22.757], [6.737, 9.417, 22.808], [1.808, 4.169, 20.982], [2.926, 9.415, 21.272], [4.295, 9.418, 22.745], [9.918, 0.78, 18.704], [1.817, 2.524, 17.246], [0.345, 0.665, 22.383], [9.589, 4.169, 20.803], [5.588, 7.666, 22.381], [8.913, 0.961, 17.133], [0.346, 4.166, 22.384], [3.231, 9.458, 19.106], [0.343, 7.664, 22.386], [0.237, 3.268, 16.111], [1.492, 5.912, 22.806], [8.969, 9.434, 19.112], [1.493, 2.419, 22.799], [3.369, 7.598, 17.12], [3.176, 5.932, 19.2], [7.449, 2.323, 17.278], [2.928, 5.917, 21.275], [8.178, 9.417, 21.284], [4.295, 2.418, 22.744], [9.683, 4.205, 18.769], [6.736, 2.417, 22.804], [0.834, 8.146, 17.844], [5.821, 9.246, 18.898], [8.18, 2.417, 21.283], [7.019, 5.661, 17.276], [2.927, 2.418, 21.27], [5.79, 2.408, 18.855], [8.477, 2.408, 19.171], [9.59, 7.664, 20.802], [8.176, 7.396, 16.978], [9.548, 7.605, 18.605], [4.578, 7.742, 18.784], [4.337, 7.665, 20.792], [8.06, 2.466, 15.313], [9.48, 7.902, 14.55], [0.384, 5.801, 18.764], [10.375, 6.209, 14.403], [9.904, 6.335, 12.299], [4.475, 3.272, 14.682], [7.925, 5.114, 12.336], [5.196, 1.38, 14.804], [6.274, 9.467, 15.187], [8.375, 4.221, 17.257], [9.748, 2.731, 14.581], [0.597, 6.164, 16.102]]}, "structure_after_r2SCAN": {"cell_angstrom": [10.5, 10.5, 28.0], "elements": "O O O O Si Si O Si Si Si Si O O Si O O O O Si O O O Si O O O Si Si O Si Si Si Si O O O O Si O O O Si O Si O O O O Si O O O O O O Si Si O Si O O O O O Si O O O O Si O O Hf O O O O O O O O O O O O O O Hf O Hf O Hf O O Hf O O O O O Hf Hf O Hf O O O O O Hf O Hf Hf Hf O Hf O Hf O Hf O O O O O O Hf Hf Hf O Hf O O O Hf Hf Hf O O O O Hf Hf O O O O Nb O Lu Lu O O O Nb O", "tags": "111001101011111101001001001001000101011101111011100000110100111010100101112111121122211222112212121121212222222112221212121211122212112121121112111111111111", "positions_angstrom": [[3.148, 3.421, 13.145], [10.287, 8.774, 11.924], [1.615, 4.497, 11.181], [1.158, 9.436, 7.269], [10.282, 9.322, 8.076], [5.685, 5.974, 14.044], [2.721, 0.51, 13.151], [3.871, 9.848, 6.584], [1.743, 4.067, 12.758], [7.702, 5.45, 6.535], [4.2, 0.072, 9.384], [4.222, 6.86, 10.894], [0.71, 6.751, 10.1], [6.518, -0.015, 11.001], [0.207, 0.895, 14.341], [0.43, 3.204, 13.14], [6.388, 6.367, 6.336], [1.154, 0.261, 17.718], [8.786, 3.986, 8.928], [4.925, 8.612, 6.414], [10.289, 4.51, 9.166], [4.45, 1.598, 8.905], [5.206, 7.167, 7.097], [9.596, 0.97, 11.281], [5.641, 7.363, 8.662], [8.546, 9.056, 5.496], [3.57, 7.298, 12.306], [4.771, 2.083, 7.392], [7.656, 3.997, 5.801], [1.109, 5.18, 9.799], [1.164, 9.407, 5.658], [3.706, 4.853, 7.992], [9.131, 0.048, 5.899], [4.83, 4.936, 9.166], [3.899, 6.18, 7.056], [8.4, 3.529, 10.437], [9.299, 10.493, 7.528], [8.436, 2.125, 11.347], [5.436, 0.225, 12.201], [5.66, 3.726, 16.818], [9.624, 7.906, 7.615], [9.472, 9.848, 11.021], [3.997, 8.781, 12.727], [5.356, -0.061, 15.805], [5.673, 9.959, 9.732], [0.422, 7.996, 5.25], [3.296, -0.032, 10.716], [4.223, 6.426, 13.547], [5.432, 6.273, 9.914], [3.931, 3.467, 7.16], [6.352, 2.299, 7.26], [4.395, 0.877, 6.349], [0.125, 0.099, 5.192], [2.744, 9.601, 5.399], [7.097, 1.467, 10.752], [3.848, 10.296, 12.239], [9.46, 7.758, 5.979], [7.856, 9.548, 11.197], [7.792, 2.586, 6.606], [8.871, 6.288, 5.759], [5.96, 4.427, 13.744], [8.366, 2.812, 12.785], [6.693, 5.868, 10.809], [8.246, 1.367, 5.616], [1.798, 0.491, 14.488], [8.867, 2.793, 7.817], [1.548, 5.379, 13.738], [2.251, 5.004, 8.691], [7.91, 5.144, 8.141], [0.455, 7.307, 11.609], [3.472, 9.816, 8.172], [10.245, 9.546, 9.64], [1.904, 5.896, 17.567], [1.95, 7.366, 12.253], [1.455, 9.126, 22.815], [6.98, 6.814, 13.458], [9.027, 4.763, 14.45], [6.164, 0.504, 17.104], [5.571, 5.688, 18.626], [6.697, 5.627, 22.818], [3.209, 2.03, 18.852], [2.857, 4.039, 17.151], [1.769, 7.375, 20.998], [9.512, 9.13, 22.765], [9.509, 5.635, 22.772], [4.044, 10.079, 16.79], [0.43, 2.424, 18.787], [5.55, 0.378, 22.386], [4.3, 3.885, 20.805], [8.142, 5.631, 21.296], [1.84, 9.531, 15.197], [2.179, 9.14, 17.09], [4.299, 0.378, 20.8], [7.025, 3.88, 21.002], [7.584, 7.807, 15.146], [7.024, 0.379, 21.002], [2.488, 1.62, 15.488], [4.255, 5.638, 22.763], [6.051, 6.329, 15.646], [8.27, 5.65, 19.157], [5.554, 3.879, 22.389], [4.811, 0.263, 18.718], [7.024, 7.38, 21.004], [4.475, 3.732, 18.572], [1.773, 0.378, 20.998], [9.552, 0.379, 20.812], [9.511, 2.129, 22.766], [6.698, 9.13, 22.818], [1.77, 3.882, 20.992], [2.887, 9.127, 21.282], [4.256, 9.13, 22.755], [9.856, 0.495, 18.705], [1.749, 2.258, 17.25], [0.307, 0.377, 22.393], [9.551, 3.882, 20.813], [5.549, 7.379, 22.39], [8.825, 0.62, 17.14], [0.308, 3.878, 22.393], [3.16, 9.179, 19.108], [0.305, 7.376, 22.396], [0.169, 3.009, 16.127], [1.454, 5.624, 22.816], [8.927, 9.144, 19.136], [1.454, 2.131, 22.809], [3.301, 7.328, 17.127], [3.126, 5.665, 19.218], [7.428, 2.043, 17.248], [2.89, 5.629, 21.284], [8.14, 9.129, 21.294], [4.257, 2.13, 22.754], [9.627, 3.925, 18.774], [6.698, 2.129, 22.813], [0.77, 7.863, 17.832], [5.747, 8.994, 18.889], [8.142, 2.129, 21.292], [6.962, 5.394, 17.28], [2.889, 2.131, 21.28], [5.742, 2.164, 18.889], [8.432, 2.119, 19.167], [9.552, 7.376, 20.812], [8.138, 7.118, 17.011], [9.501, 7.318, 18.613], [4.513, 7.481, 18.785], [4.299, 7.378, 20.802], [8.036, 2.214, 15.299], [9.482, 7.697, 14.634], [0.33, 5.517, 18.783], [10.373, 6.007, 14.404], [9.911, 6.241, 12.321], [4.469, 3.05, 14.672], [7.904, 5.025, 12.31], [5.101, 1.105, 14.778], [6.241, 9.222, 15.232], [8.31, 3.95, 17.267], [9.716, 2.543, 14.546], [0.56, 5.848, 16.115]]}, "run_times": ["melt and quench of 2 cells with the learned potential PET-MAD, 64 runs (156 atoms): 2,317 to 8,830 s each on 4 vCPUs (AMD EPYC, Intel Xeon).", "r²SCAN relaxation, 128 runs (156 atoms): 82 to 700 s each on 16 vCPUs (AMD EPYC, Intel Xeon).", "HSE06 single point, 4 runs (156 atoms): 394 to 645 s each on 16 vCPUs (AMD EPYC, Intel Xeon)."]}